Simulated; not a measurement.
{"subject": "A step of wet etching: the Si–H bond of SiH(SiH₃)₂–H, attacked in water by water, helped by H₃PO₄, with 3 further water molecules", "context": "The cluster is a free molecule that stands for one site of silicon, with no lattice to hold it. The etchant is met in hot phosphoric acid. Clusters and etchants are crossed systematically, so this needn't be a workable etch, and one step's rate isn't a film's etch rate.", "cluster_smiles": "[SiH3][SiH:1]([SiH3])[H:2]", "etchant_smiles": "[OH2:3].OP(O)(O)=O", "numbered_atoms": "1 is the centre, 2 leaves it, and 3 or an atom like it attacks. Protons on N, O, S and halogens are free to move, so the names are of the starting forms.", "total_charge": 0, "method": {"search": "A learned potential (OrbMol-v2), with a correction for the solvent that we fitted to DFT, searched at random for the complexes, intermediates and saddles, with protons passing directly or by way of the other molecules. It kept only paths on which the named etchant breaks the named bond, though a water may bind the centre too, and which leave the cluster's other bonds whole. So an attack by another of the molecules, on another bond or on a capping group may be faster. Most of that search ran on a quicker network that we taught to copy the potential, which then refined the lowest. All structures are closed shells, so no path by way of radicals, or of the solid's own electrons and holes, was searched.", "structures_and_vibrations": "B3LYP-D4 in PySCF, in a C-PCM continuum of water with SMD's radii (but at least 2 Å for metals), then converged the lowest candidates, followed each saddle downhill to both its ends by relaxations in short steps, and gave the vibrations, by differences of its forces. Its basis is def2-SVP on H to F, and def2-TZVP on heavier atoms without the main groups' f functions, with diffuse functions on N, chalcogens and halogens. Every structure, vibration and energy here is from DFT or beyond. ", "energies": "Final energies are single points by PySCF, in the def2-TZVPD basis with density fitting, in SMD's continuum of water at 25 °C, with SMD18's radii for Br and I and at least 2 Å for each metal. Elements past Kr have def2's scalar-relativistic core potentials, and there is no other relativity, no spin–orbit coupling and no counterpoise correction. The second continuum is C-PCM, with 1.2 times the van der Waals radii (1.32 Å for H, and at least 2.4 Å for metals) and no surface tensions. The values in a vacuum are on the same structures. There most ions with two or more negative charges don't bind their last electrons, which only the basis holds in. CCSD(T) is a composite estimate of its basis limit in a vacuum, with ωB97M-V's solvation energy added: Hartree–Fock in quadruple zeta, MP2's correlation extrapolated from triple and quadruple zeta (both by PySCF), and Psi4's DLPNO-CCSD(T) less its local MP2 in triple zeta, with its normal cut-offs, but for a tight one on pairs and looser ones on triples. The bases are jun-cc-pV(n+d)Z for H, B to F and Al to Cl, cc-pwCVnZ for the d block, and aug-cc-pwCVnZ less its highest diffuse shell for the heavier p block, with core potentials from Cu on. The d block's outer cores and the heavier p block's d shells are correlated, and other cores are frozen. On 14 small reactions of ours, the local approximation was 0.014 eV (0.6% of their mean size) from canonical CCSD(T) on average, and at most 0.04 eV (3%), and bound every complex a little too weakly.", "charges_and_bond_orders": "Charges, Wiberg's bond orders (both in intrinsic atomic orbitals) and frontier levels are ωB97M-V's in SMD. Atoms are numbered by their lines in that point's own structure, and angles are in degrees.", "free_energies": "A free energy adds to each method's energy the zero-point and thermal terms of a rigid rotor and harmonic oscillator, with Grimme's free-rotor entropy for soft modes, at 1 mol/L. Each state is the lowest arrangement that was found for it, with no symmetry number or entropy of conformers, so values are for one bond. Changes of conformer and of hydrogen bonds, the moves of protons away from an intermediate's centre or within the reactants' and products' complexes, and a metal's uptake of water are all taken to be fast.", "barriers_and_rates": "The barrier is the largest rise in free energy along the path, from the separate reactants, their complex, or any intermediate that is reached before that rise's top. B3LYP-D4, with estimated thermal terms, judges which minima off the path are so reached. But where such a minimum seemed deep enough to raise the barrier, and its way in lay within about 30 kJ/mol of that top, ωB97M-V at 25 °C settles it for all methods. Every method's barrier is along the path that is lowest by ωB97M-V, which needn't be its own lowest. Rates are Eyring's, with no tunnelling or recrossing. The continuum is that of pure water at 25 °C at every temperature, which is a rough stand-in for a hot or concentrated bath, and its own entropy is counted in the energy. Bringing molecules together costs a gas's entropy here, so a barrier from the separate reactants probably grows too fast with temperature, by roughly 15 kJ/mol in 100 K, and these rates give no reliable activation energy."}, "known_errors": "These calculations missed their check against measurements, in every method. On 31 measured rates of molecules in water, ωB97M-V's barriers are 13 kJ/mol (17%) off on average, which is over a hundredfold in rate. It orders 49 of 53 clearly different pairs of molecules' rates rightly, but its differences are about as far off as the measured ones are large. Against 19 etch rates of Si, Ge and their compounds, each taken as one site's barrier, it's 27 kJ/mol (30%) off, and orders only 16 of 21 clear pairs rightly, so it doesn't predict selectivities. Its 22 activation energies are 30 kJ/mol (51%) too low on average. No molecule tested an oxidation, fluoride's attack on Si, or any bond of Si or Ge but Si–O, and nothing tested HfO₂, ZrO₂, a low-k film or any III–V compound but AlN. For Si–Si and Si–H bonds, ωB97M-V's barriers are 4 kJ/mol (5%) off on average against five etch rates of silicon, in baths with no oxidant. Water's own path also runs in such a bath, so a barrier above water's doesn't mean that this etchant slows the step. In our own tests, three new searches in place of the one, with an earlier and less thorough way of following them up, moved 102 barriers by 4 kJ/mol (6%) on average, 13 of them by over 10, and by at most 26. Converging and vibrating the structures again in a triple-zeta basis on every atom moved 21 smaller cases' barriers by 1.2 kJ/mol (1.4%) on average, and by at most 4. The forces leave out the grid's response. Adding it, on a finer grid, moved 34 structures' free energies by 0.3 kJ/mol on average (0.4% of a typical barrier), and by at most 3.", "separate_reactants": {"about": "The zero of every level is the cluster alone at 1 mol/L, and the etchant together with its waters at 1 mol/L, each in the continuum.", "cluster": {"centre": "Si2", "centre's_charge": 0.2, "centre's_neighbours": [{"atoms": "Si2–H7", "group": "H, which leaves", "length_ang": 1.489, "bond_order": 0.96, "charge": -0.11}, {"atoms": "Si2–Si1", "group": "SiH₃", "length_ang": 2.347, "bond_order": 1.01, "charge": 0.4, "angle_from_the_leaving_atom": 110}, {"atoms": "Si2–Si3", "group": "SiH₃", "length_ang": 2.348, "bond_order": 1.01, "charge": 0.4, "angle_from_the_leaving_atom": 110}, {"atoms": "Si2–H8", "group": "H", "length_ang": 1.489, "bond_order": 0.96, "charge": -0.11, "angle_from_the_leaving_atom": 108}], "highest_filled_eV": -9.796, "lowest_empty_eV": 1.121}, "etchant_with_its_waters": {"molecules": "H₃PO₄ + 4 H₂O", "highest_filled_eV": -11.133}}, "mechanism": "direct: no adduct of the new group was found to lie on the path", "lowest_path_found": [{"point": "the reactants' complex", "molecules": "H₃PO₄ + Si₃H₈ + 4 H₂O", "free_energy_at_25_C_kJ_per_mol": {"ωB97M-V": 26.1, "PBE0-D3(BJ)": 25.8, "r²SCAN-D4": 26.9, "LC-ωPBE-D3(BJ)": 23.5, "CCSD(T)": 31.4, "ωB97M-V in C-PCM": 34.4}, "energy_without_thermal_terms_by_ωB97M-V_kJ_per_mol": -24.6, "centre": "Si2", "centre's_charge": 0.19, "centre's_neighbours": [{"atoms": "Si2–H4", "group": "H, which leaves", "length_ang": 1.491, "bond_order": 0.96, "charge": -0.11}, {"atoms": "Si2–Si1", "group": "SiH₃", "length_ang": 2.349, "bond_order": 1.01, "charge": 0.39, "angle_from_the_leaving_atom": 108}, {"atoms": "Si2–Si3", "group": "SiH₃", "length_ang": 2.348, "bond_order": 1.01, "charge": 0.4, "angle_from_the_leaving_atom": 108}, {"atoms": "Si2–H17", "group": "H", "length_ang": 1.483, "bond_order": 0.96, "charge": -0.11, "angle_from_the_leaving_atom": 107}]}, {"point": "saddle 1", "what": "Between the two ends of its descents, Si2–O13 forms, Si2–H4 breaks, H24 moves from O12 to O11, H27 moves from O11 to H4, H29 moves from O10 to O12 and H31 moves from O13 to O8.", "unstable_mode_per_cm": "916i", "that_mode_mostly_changes": ["O11–H27", "H4–H27"], "free_energy_at_25_C_kJ_per_mol": {"ωB97M-V": 133.8, "PBE0-D3(BJ)": 122.1, "r²SCAN-D4": 115.2, "LC-ωPBE-D3(BJ)": 129.2, "CCSD(T)": 151.4, "ωB97M-V in C-PCM": 142.9}, "energy_without_thermal_terms_by_ωB97M-V_kJ_per_mol": 85.8, "centre": "Si2", "centre's_charge": 0.44, "centre's_neighbours": [{"atoms": "Si2–H4", "group": "H, which leaves", "length_ang": 1.748, "bond_order": 0.39, "charge": -0.23}, {"atoms": "Si2–Si1", "group": "SiH₃", "length_ang": 2.341, "bond_order": 0.98, "charge": 0.41, "angle_from_the_leaving_atom": 83}, {"atoms": "Si2–Si3", "group": "SiH₃", "length_ang": 2.34, "bond_order": 0.98, "charge": 0.4, "angle_from_the_leaving_atom": 84}, {"atoms": "Si2–O13", "group": "OH₂", "length_ang": 1.949, "bond_order": 0.37, "charge": -0.72, "hydrogen_bonds_accepted": 0, "angle_from_the_leaving_atom": 176}, {"atoms": "Si2–H17", "group": "H", "length_ang": 1.475, "bond_order": 0.93, "charge": -0.12, "angle_from_the_leaving_atom": 90}], "other_changing_bonds": [{"atoms": "H4–H27", "length_ang": 1.005, "bond_order": 0.38}, {"atoms": "O8–H31", "length_ang": 1.461, "bond_order": 0.22}, {"atoms": "O11–H24", "length_ang": 1.02, "bond_order": 0.67}, {"atoms": "O11–H27", "length_ang": 1.241, "bond_order": 0.41}, {"atoms": "O13–H31", "length_ang": 1.048, "bond_order": 0.61}]}, {"point": "the products' complex", "molecules": "H₃PO₄ + Si₃H₈O + H₂ + 3 H₂O", "free_energy_at_25_C_kJ_per_mol": {"ωB97M-V": -14.9, "PBE0-D3(BJ)": -8.2, "r²SCAN-D4": -15.4, "LC-ωPBE-D3(BJ)": -14.2, "CCSD(T)": -11.5, "ωB97M-V in C-PCM": -16.8}, "energy_without_thermal_terms_by_ωB97M-V_kJ_per_mol": -43.2, "centre": "Si2", "centre's_charge": 0.67, "centre's_neighbours": [{"atoms": "Si2–H4", "group": "H₂, which leaves", "length_ang": 5.833, "bond_order": 0, "charge": 0.0}, {"atoms": "Si2–Si1", "group": "SiH₃", "length_ang": 2.348, "bond_order": 0.98, "charge": 0.38}, {"atoms": "Si2–Si3", "group": "SiH₃", "length_ang": 2.36, "bond_order": 0.96, "charge": 0.36}, {"atoms": "Si2–O5", "group": "OH", "length_ang": 1.677, "bond_order": 0.73, "charge": -0.86, "hydrogen_bonds_accepted": 1}, {"atoms": "Si2–H17", "group": "H", "length_ang": 1.493, "bond_order": 0.9, "charge": -0.16}], "imaginary_modes_counted_as_real_per_cm": ["68i", "36i"]}], "barrier": {"at_25_C_kJ_per_mol": {"ωB97M-V": 133.8, "PBE0-D3(BJ)": 122.1, "r²SCAN-D4": 115.2, "LC-ωPBE-D3(BJ)": 129.2, "CCSD(T)": 151.4, "ωB97M-V in C-PCM": 142.9}, "range_over_the_methods_kJ_per_mol": 36.2, "that_range_as_percent_of_ωB97M-V's_barrier": 27, "by_ωB97M-V_it_runs": "from the separate reactants to saddle 1", "its_parts_by_ωB97M-V_kJ_per_mol": {"energy_in_a_vacuum": 89.4, "the_continuum": -3.6, "zero_point_energy": -5.2, "thermal_enthalpy": -1.3, "minus_T_times_entropy": 54.5}, "the_same_rise_by_the_structures'_B3LYP-D4_kJ_per_mol": 134.6}, "rates": [{"celsius": 25, "barrier_by_ωB97M-V_kJ_per_mol": 133.8, "log10_of_the_rate_per_second_with_1_mol_per_L_of_etchant": {"ωB97M-V": -10.7, "PBE0-D3(BJ)": -8.6, "r²SCAN-D4": -7.4, "LC-ωPBE-D3(BJ)": -9.8, "CCSD(T)": -13.7, "ωB97M-V in C-PCM": -12.2}, "log10_of_the_dilute_rate_constant_from_the_separate_reactants_by_ωB97M-V_L_per_mol_s": -10.7}, {"celsius": 80, "barrier_by_ωB97M-V_kJ_per_mol": 144.4, "log10_of_the_rate_per_second_with_1_mol_per_L_of_etchant": {"ωB97M-V": -8.5, "PBE0-D3(BJ)": -6.8, "r²SCAN-D4": -5.7, "LC-ωPBE-D3(BJ)": -7.8, "CCSD(T)": -11.1, "ωB97M-V in C-PCM": -9.8}}, {"celsius": 160, "barrier_by_ωB97M-V_kJ_per_mol": 159.9, "log10_of_the_rate_per_second_with_1_mol_per_L_of_etchant": {"ωB97M-V": -6.3, "PBE0-D3(BJ)": -4.9, "r²SCAN-D4": -4.1, "LC-ωPBE-D3(BJ)": -5.8, "CCSD(T)": -8.4, "ωB97M-V in C-PCM": -7.4}}], "net_reaction": {"about": "That bond's reaction with the neutral reagent, between separate molecules in the continuum with no explicit water, each at 1 mol/L but for water, which is pure. Against eight measured equilibria, ωB97M-V's net reactions are 28 kJ/mol (109%) too favourable for the four in which HF replaces a borate's OH, and 6 (47%) off on average for the rest.", "smiles": "O + [SiH3][SiH2][SiH3] >> O[SiH]([SiH3])[SiH3] + [H][H]", "free_energy_at_25_C_kJ_per_mol": {"ωB97M-V": -41.3, "PBE0-D3(BJ)": -34.7, "r²SCAN-D4": -45.9, "LC-ωPBE-D3(BJ)": -37.4, "CCSD(T)": -39.3, "ωB97M-V in C-PCM": -48.6}, "energy_without_thermal_terms_by_ωB97M-V_kJ_per_mol": -28.4}, "other_saddles_or_held_points": {"about": "These are the structures' own B3LYP-D4 energies, with no thermal terms, above the reactants' complex. None is on the paths above.", "list": [{"between": ["the products' complex", "an adduct"], "is_a_saddle": true, "energy_kJ_per_mol": 118.9, "changing_bonds_ang": ["Si–H 1.74", "H–H 1.12", "O–H 1.12"]}, {"between": ["the reactants' complex", "an adduct"], "is_a_saddle": true, "energy_kJ_per_mol": 125.2, "changing_bonds_ang": ["Si–O 1.83", "O–H 1.06", "O–H 1.43"]}]}, "starts_in_the_search": 9784, "series": ["Si–H, with H or SiH₃ on the centre, in which what changes is the number of SiH₃ groups on the centre", "MH–H with two M′H₃ groups, in which what changes is the elements M and M′", "SiH(SiH₃)₂–H with each etchant"], "structures_ang": {"the separate cluster": ["Si 0.111 -1.782 0.814", "Si -0.860 0.305 0.353", "Si 0.521 1.559 -1.073", "H 0.327 -2.533 -0.451", "H 1.427 -1.596 1.481", "H -0.759 -2.597 1.703", "H -2.189 0.105 -0.289", "H -1.071 1.049 1.626", "H -0.070 2.893 -1.359", "H 0.709 0.839 -2.360", "H 1.854 1.757 -0.445"], "the reactants' complex": ["Si -0.925 -2.431 1.839", "Si -2.510 -1.189 0.629", "Si -2.508 -1.775 -1.645", "H -3.861 -1.487 1.184", "O 2.154 0.027 1.733", "O 0.589 0.072 -0.375", "P 0.233 1.571 -0.713", "O 1.529 2.223 -1.331", "O -0.786 1.493 -1.891", "O -0.321 2.327 0.441", "O 0.211 1.416 2.965", "O 3.562 1.902 0.267", "O -0.054 0.278 -4.054", "H -0.614 -1.774 3.137", "H 0.339 -2.591 1.077", "H -1.467 -3.787 2.124", "H -2.273 0.265 0.797", "H -3.296 -0.806 -2.451", "H -1.128 -1.834 -2.191", "H -3.124 -3.120 -1.806", "H 1.505 0.457 2.353", "H -0.069 1.767 2.083", "H 1.206 -0.045 0.415", "H 2.348 2.163 -0.730", "H -0.477 1.017 -2.735", "H -0.520 0.850 3.255", "H 3.190 1.237 0.893", "H 2.435 -0.804 2.146", "H 3.764 2.681 0.808", "H 0.046 -0.671 -3.868", "H 0.823 0.567 -4.355"], "saddle 1": ["Si -3.890 1.086 0.162", "Si -1.640 0.504 -0.110", "Si -1.115 -1.162 -1.667", "H -2.089 -0.838 0.917", "O 2.803 -2.035 -0.411", "O 1.913 0.257 -1.370", "P 2.250 1.550 -0.512", "O 1.295 2.622 -0.984", "O 3.750 1.977 -0.919", "O 2.310 1.246 0.954", "O -0.695 -1.805 2.388", "O 1.775 -1.127 1.973", "O -1.146 2.075 -1.151", "H -4.307 2.213 -0.714", "H -4.144 1.475 1.576", "H -4.736 -0.096 -0.152", "H -0.651 0.930 0.899", "H -2.357 -1.949 -1.905", "H -0.093 -2.092 -1.126", "H -0.653 -0.628 -2.974", "H 2.459 -1.906 0.505", "H 2.273 -2.758 -0.781", "H -1.459 2.155 -2.068", "H 0.267 -1.501 2.238", "H 3.842 2.251 -1.848", "H -0.958 -1.477 3.266", "H -1.438 -1.242 1.568", "H 2.319 -1.231 2.769", "H 1.954 -0.200 1.632", "H 2.289 -0.614 -1.032", "H -0.128 2.321 -1.124"], "the products' complex": ["Si -0.466 1.567 -2.584", "Si 1.081 -0.056 -1.889", "Si 2.983 0.870 -0.842", "H -4.287 2.165 -1.364", "O 0.292 -1.140 -0.882", "O -2.194 -1.180 -0.181", "P -2.638 -0.353 1.086", "O -2.088 1.110 0.921", "O -4.108 -0.375 1.234", "O -1.936 -0.993 2.346", "O 1.750 -2.738 0.729", "O 0.690 -0.957 2.507", "O 0.463 1.398 1.141", "H -1.733 0.935 -3.037", "H -0.775 2.548 -1.514", "H 0.133 2.299 -3.733", "H 1.535 -0.793 -3.105", "H 2.829 2.324 -0.587", "H 3.261 0.174 0.442", "H 4.172 0.692 -1.722", "H -0.928 -0.996 2.384", "H 0.835 -1.767 -0.339", "H 1.135 -1.653 1.965", "H -1.078 1.248 1.000", "H -4.397 1.475 -1.665", "H 1.499 -3.674 0.787", "H 2.710 -2.732 0.583", "H -1.214 -1.151 -0.433", "H 1.036 -1.043 3.408", "H 0.737 2.177 1.648", "H 0.700 0.619 1.698"]}, "run_times": ["search by a learned potential (OrbMol-v2) plus a model of solvation (31 atoms): 855 s on 32 vCPUs (AMD EPYC).", "convergence of saddles, with the descents to their ends, by B3LYP-D4 in C-PCM water, in PySCF, 3 runs (31 atoms): 1,072 to 2,659 s each on 16 vCPUs (AMD EPYC).", "relaxation of the lowest candidates by B3LYP-D4 in C-PCM water, in PySCF, 2 runs (31 atoms): 598 to 633 s each on 16 vCPUs (AMD EPYC, Intel Xeon).", "vibrations by B3LYP-D4 in C-PCM water, in PySCF, 3 runs (31 atoms): 822 to 1,264 s each on 32 vCPUs (AMD EPYC).", "search by a learned potential (OrbMol-v2) plus a model of solvation, 3 runs (11 to 20 atoms): 17 to 636 s each on 16 vCPUs (AMD EPYC, Intel Xeon).", "relaxation of the lowest candidates by B3LYP-D4 in C-PCM water, in PySCF, 4 runs (2 to 12 atoms): 12 to 125 s each on 4 vCPUs (AMD EPYC).", "vibrations by B3LYP-D4 in C-PCM water, in PySCF, 4 runs (2 to 12 atoms): 4 to 205 s each on 4 vCPUs (AMD EPYC).", "relaxation of the lowest candidates by B3LYP-D4 in C-PCM water, in PySCF (20 atoms): 182 s on 8 vCPUs (AMD EPYC).", "vibrations by B3LYP-D4 in C-PCM water, in PySCF (20 atoms): 343 s on 16 vCPUs (AMD EPYC).", "search by a learned potential (OrbMol-v2) plus a model of solvation, 2 runs (2 to 3 atoms): 10 to 13 s each on 4 vCPUs (AMD EPYC).", "def2-TZVPD single points in PySCF, in four functionals in SMD water, and in ωB97M-V also in C-PCM and a vacuum, 3 runs (31 atoms): 754 to 786 s each on 8 vCPUs (AMD EPYC).", "def2-TZVPD single points in PySCF, in four functionals in SMD water, and in ωB97M-V also in C-PCM and a vacuum, 5 runs (2 to 20 atoms): 5 to 464 s each on 4 vCPUs (AMD EPYC, Intel Xeon)."]}